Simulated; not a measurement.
{"formula": "Rh2FeSi", "space_group": "P4/mmm", "property": "relaxed structure and formation energy", "method": {"name": "r²SCAN", "program": "dft", "known_error": "On magnetic metals in our tests, it missed measured formation enthalpies by 0.08 eV per atom and volumes by 2% on average. Its competing phases and elements may have used any of our builds. Put on one zero, their energies agreed within 0.13 meV per atom in nine of ten, but about one magnetic run in fifty ended in another state."}, "notes": ["A learned potential took the relaxation's first steps, and DFT finished it. No distortion of lower symmetry was looked for, except any that an order of spins or orbitals brings, so the crystal may be unstable against one.", "The hull is built from a list of measured and predicted phases of these elements, in the same method. Most of those were relaxed by a learned potential and then loosely by DFT, which in a few left the potential's cell as it was.", "In our tests the cohesive energies of 22 transition metals missed by 0.4 eV per atom on average, and a compound carries its elements' errors in proportion.", "The states at the Fermi level are averaged over about 0.1 eV.", "The formation energy is relative to fcc Rh, ferromagnetic bcc Fe and diamond Si.", "r²SCAN puts the magnetic metals Cr, Fe and Co too low in energy beside many of their compounds, so one that has been made can seem unstable, most of all where that element is among its competing phases. In our tests, the formation energies of CoSb, Co₂P, Zr₂Co, HfCo₂, FeGe, FeSi and Cr₃Si lay about 0.1 to 0.2 eV per atom above measured ones, but those of Pt's alloys with Cr or Fe (CrPt₃, FePt, FePt₃ and Fe₃Pt) lay about as far below.", "r²SCAN can give a metal moments that are too large, or that the real one lacks, and can choose the wrong order."], "structure": {"cell": {"a": 2.811, "c": 6.559}, "sites": [["Rh", "2g", 0, 0, 0.2793], ["Fe", "1c", 0.5, 0.5, 0], ["Si", "1d", 0.5, 0.5, 0.5]], "relaxed_in": "r²SCAN", "before_relaxation": {"source": "a calculated one from the Alexandria database", "space_group": "P4/mmm", "cell": {"a": 2.83, "c": 6.598}, "sites": [["Rh", "2g", 0, 0, 0.2785], ["Fe", "1c", 0.5, 0.5, 0], ["Si", "1d", 0.5, 0.5, 0.5]]}}, "values": {"formation_energy_eV_per_atom": -0.54, "energy_above_hull_meV_per_atom": 70, "cohesive_energy_eV_per_atom": 5.59, "band_gap_eV": 0.0, "states_at_fermi_level_per_eV_per_atom": 0.43, "unenhanced_sommerfeld_coefficient_mJ_per_K2_per_mol_of_atoms": 1.01, "density_g_per_cm3": 9.28, "volume_Å3_per_atom": 12.96, "magnetic_order": "ferromagnetic", "kind_of_order_is_decided_in_this_method": true, "net_moment_μB_per_formula_unit": 3.77, "dimensions_of_bonding": 3, "is_polar": false, "nearest_neighbours_Å": {"Rh–Si": 2.46, "Rh–Fe": 2.7}, "neighbours": {"Rh": "4 Si at 2.46 Å, 4 Fe at 2.70 Å and 5 Rh (4 at 2.81 and 1 at 2.89 Å)", "Fe": "8 Rh at 2.70 Å and 4 Fe at 2.81 Å [cuboctahedron]", "Si": "8 Rh at 2.46 Å and 4 Si at 2.81 Å"}, "shortest_distances_of_other_pairs_Å": {"Fe–Si": 3.28}, "lowest_mixture_of_other_formulas": [{"formula": "Rh3Si2", "space_group": "P-3m1", "share_of_atoms": 0.625, "formation_energy_eV_per_atom": -0.858, "structure_is_from": "the Materials Project"}, {"formula": "Fe5Rh3", "space_group": "Cmmm", "share_of_atoms": 0.25, "formation_energy_eV_per_atom": -0.212, "structure_is_from": "Alexandria"}, {"formula": "Fe3Rh", "space_group": "P4/mmm", "share_of_atoms": 0.125, "formation_energy_eV_per_atom": -0.165, "structure_is_from": "Alexandria"}], "energy_above_that_mixture_meV_per_atom": 70}, "notes_on_the_results": {"notes": ["Another structure of this formula, one built by analogy with a form of Rh₂FeSn, in space group I4/mmm, lies 19 meV per atom below the crystal. That structure has a formation energy of −0.559 eV per atom and 12.9 Å³ per atom, and is listed with 4 atoms in its primitive cell. On its own mesh of k-points, that structure's gap is zero in r²SCAN."]}, "run_times": {"relaxation_and_ground_state": ["The learned potential PET-OMat, first guess at the structure, which DFT may not use (4 atoms): 9 s on 4 vCPUs (Intel Xeon).", "r²SCAN single point, 14 runs: from 4 s (4 atoms, 192 k-points, spin-polarised) to 16 s (8 atoms, 300 k-points, spin-polarised, light settings) on 4 vCPUs (AMD EPYC), summing to 1.8 min.", "r²SCAN single point, 3 runs (spin-polarised): from 17 s (16 atoms, 192 k-points, light settings) to 24 s (16 atoms, 1,156 k-points) on 16 vCPUs (Intel Xeon), summing to 61 s.", "r²SCAN relaxation (4 atoms, 648 k-points, spin-polarised, 6 steps): 11 s on 4 vCPUs (AMD EPYC).", "r²SCAN relaxation, 6 runs (spin-polarised): from 5 s (8 atoms, 507 k-points, 5 steps) to 27 s (16 atoms, 1,156 k-points, 5 steps) on 16 vCPUs, summing to 94 s.", "r²SCAN single point with band energies (4 atoms, 4,624 k-points, bands at 355 k-points, spin-polarised): 9 s on 16 vCPUs (AMD EPYC).", "Together these used 52 vCPU-minutes."]}}